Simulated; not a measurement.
{"molecule": "TaF3(NH2)", "what": "How amidotrifluorotantalum ionises, takes up an electron and breaks into ions, in the gas", "formula": "H2F3NTa", "ligands": {"NH2": "amido"}, "about": "Each species is calculated as one molecule in vacuum, in its lowest form found. Molecules are chosen to fill series, and some have never been made.", "series": ["The ions of MF3(NH2), in the gas", "The ions of TaF3X, in the gas", "The ions of TaFₙ(NH2), in the gas", "The ions of TaF₄₋ₙ(NH2)ₙ, in the gas", "Ions by the loss of F from MF3(NH2), in the gas", "Ions by the loss of F from TaF3X, in the gas", "Ions by the loss of F from TaFₙ(NH2), in the gas", "Ions by the loss of NH2 from MF3(NH2), in the gas", "Ions by the loss of X from TaF3X, in the gas", "Ions by the loss of NH2 from TaFₙ(NH2), in the gas"], "method": {"program": "PySCF 2.15.1, with density fitting. Our own code converges most of its orbitals, by direct minimisation, moves the atoms, and does some of its sums in a faster order.", "structures": "Relaxed in ωB97X-D3(BJ) and def2-TZVP (def2-SVP on C and H past 12 atoms), with core potentials beyond Kr, and with diffuse s and p functions for an anion. Differences of its forces gave the harmonic vibrations. Hirshfeld's charges and spins rest on spherical, spin-restricted Hartree–Fock atoms in their ground configurations, with fractional fillings.", "search": "A neutral's shapes, conformers and spins were searched with the learned potential OrbMol-v2, and then with DFT. Each ion was relaxed in its likely spins, first in def2-SVP, from the neutral's structure, from forms that the potential proposed and, with up to 8 atoms, from stretched and bent ones. It's the lowest form that any start reached, even if its bonds changed. Other isomers weren't searched for, and may lie lower.", "energies": "Differences of single points on those structures, with all electrons and scalar relativity (X2C), in x2c-TZVPPall with diffuse s, p and d functions (on H, x2c-TZVPall with a diffuse s). Each electronic state is the lowest found in ωB97X-D3(BJ), and the other methods start from it. Open shells are unrestricted, and so is a singlet where that was found to lower it. The main method is ωB97M-V, whose VV10 term is added after convergence, and B2GP-PLYP is a double hybrid. Each species has the spin that is lowest in ωB97M-V, unless all three other functionals put another lower. PBE0, and r²SCAN more so, tend to spread a hole or an extra electron too widely, which makes such ions too stable. An anion counts only if it holds its electron, in ωB97M-V and at its own structure, since the energy of one that doesn't depends on the basis.", "CCSD(T)": "On BHandHLYP's determinant of the same state, in x2c-QZVPPall with diffuse s to f functions (on H, x2c-TZVPPall with diffuse s and p). The empty orbitals are cut to the natural ones with fillings over about 10⁻⁴, and MP2 adds the rest. The valence is correlated, with the outer core of groups 1 to 12 and the filled d shell of groups 13 and 14. It isn't extrapolated to a complete basis.", "shared_terms": "Every method's value includes the same spin–orbit shift, from two-component X2C with Boettger's screening, in a split-valence basis, with 30% exact and 70% non-collinear Slater exchange, whose spin part is scaled where a transition metal's spin would otherwise change. In tests that scaling itself lowered a state by up to 0.14 eV (2% of an ionisation energy), and which states had it isn't recorded. The shift can also miss much of a degenerate level's lowering, which matters most in small radicals of heavy metals. Adiabatic values and thresholds are for 0 K, with the same unscaled zero-point energies. Vertical ones have none. An affinity is positive where the anion lies below the neutral.", "neutrals_whose_search_was_refined_in_PBE0-D3(BJ)_in_dft": ["TaF3(NH2)", "TaF3", "NH2"]}, "checks_against_measurements": ["On 24 measured vertical ionisation energies of transition metals' compounds (d⁰ and d¹⁰ halides and oxides, metallocenes and two carbonyls), ωB97M-V is off by a mean of 0.22 eV (2.3%), which passes the limit of 5% that was set beforehand, as do its trends. It had no case like this one, so this counts as unchecked.", "On 23 measured adiabatic ionisation energies of transition metals' compounds (small oxides, carbonyls, Cp compounds and three monofluorides), ωB97M-V is off by a mean of 0.22 eV (2.9%), which passes the limit of 5% that was set beforehand, as do its trends. It had no case like this one, so this counts as unchecked.", "On 36 measured adiabatic electron affinities of transition metals' compounds (mostly oxides and carbonyls, with only two halides), ωB97M-V is off by a mean of 0.20 eV (9.8%), which passes the limit of 12% that was set beforehand, as do its trends. It had no case like this one, so this counts as unchecked.", "On 14 measured vertical detachment energies (two thirds of them of metal halides' closed-shell anions), ωB97M-V is off by a mean of 0.13 eV (2.7%), but that is too few to judge. It gave no value for 1 more. Its mean signed error is -2.0%, and its largest is 0.22 eV. Its differences between related molecules are 17% off, and 5 of the 5 that are clearly not zero have the right sign. The other methods' mean errors are PBE0-D3(BJ) 11.1% on 14, r²SCAN-D4 15.0% on 14, B2GP-PLYP-D3(BJ) 5.4% on 14, CCSD(T) 1.2% on 14.", "On 16 measured thresholds of dissociative ionisation (of halomethanes, three hydrides and three carbonyls), ωB97M-V is off by a mean of 0.25 eV (2.1%), which passes the limit of 3% that was set beforehand, as do its trends. It had no case like this one, so this counts as unchecked.", "Vertical affinities and the other thresholds have no check of their own."], "check_of_the_search": "120 of these molecules, of up to 25 atoms, were drawn at random and calculated again from other starts, with twice the search. Of 63 main-group ones, 59 kept their ionisation energies and adiabatic affinity within 0.05 eV (about 0.5% of an ionisation energy), and in 1 a value changed by over 0.2 eV or only one search found the ion. Of 57 with a transition metal, 54 kept their ionisation energies and adiabatic affinity within 0.05 eV (about 0.5% of an ionisation energy), and in none a value changed by over 0.2 eV or only one search found the ion.", "check_in_a_second_code": "Psi4 1.11 repeated ωB97M-V's single points for 56 small molecules drawn at random, from its own first guess and with no search for the electronic state. Of 99 adiabatic ionisation energies and affinities, 88 agree within 0.02 eV (about 0.2% of an ionisation energy, or 1% of an affinity), and 9 differ by over 0.1 eV. In 8 of those Psi4's total energies are the higher, as they would be if it stopped in a higher state. The median difference is 0.3 meV. ", "ionisation": {"vertical_ionisation_energy": {"eV": {"ωB97M-V": 7.96, "PBE0-D3(BJ)": 7.94, "r²SCAN-D4": 7.83, "B2GP-PLYP-D3(BJ)": 7.84, "CCSD(T)": 7.87}, "agreement": "They agree on its sign, and span 0.13 eV (2% of ωB97M-V's).", "of_which_eV": {"spin–orbit": 0.02}}, "adiabatic_ionisation_energy": {"eV": {"ωB97M-V": 6.8, "PBE0-D3(BJ)": 6.75, "r²SCAN-D4": 6.68, "B2GP-PLYP-D3(BJ)": 6.72, "CCSD(T)": 6.78}, "agreement": "They agree on its sign, and span 0.12 eV (2% of ωB97M-V's).", "of_which_eV": {"zero-point": 0.03, "spin–orbit": -0.02}}, "the_ion's_relaxation_from_the_neutral's_structure_in_ωB97M-V_eV": -1.14, "the_orbital_that_is_emptied_in_ωB97M-V": {"percent_on": {"Ta 5d": 67, "Ta 6s": 14, "F 2p": 10, "beyond the free atoms' filled and partly filled shells": 5}, "rms_radius_Å": 1.4, "without_that_electron_it_is_a": "singlet"}}, "attachment": {"vertical_electron_affinity": {"eV": {"ωB97M-V": 0.33, "PBE0-D3(BJ)": 0.32, "r²SCAN-D4": 0.27, "B2GP-PLYP-D3(BJ)": 0.4, "CCSD(T)": 0.47}, "agreement": "They agree on its sign, and span 0.20 eV (61% of ωB97M-V's).", "of_which_eV": {"spin–orbit": 0.02}}, "adiabatic_electron_affinity": {"eV": {"ωB97M-V": 1.47, "PBE0-D3(BJ)": 1.24, "r²SCAN-D4": 1.21, "B2GP-PLYP-D3(BJ)": 1.46, "CCSD(T)": 1.61}, "agreement": "They agree on its sign, and span 0.40 eV (27% of ωB97M-V's).", "of_which_eV": {"zero-point": 0.01, "spin–orbit": -0.03}}, "anion's_vertical_detachment_energy": {"eV": {"ωB97M-V": 1.92, "PBE0-D3(BJ)": 1.73, "r²SCAN-D4": 1.62, "B2GP-PLYP-D3(BJ)": 1.84, "CCSD(T)": 1.93}, "agreement": "They agree on its sign, and span 0.31 eV (16% of ωB97M-V's).", "of_which_eV": {"spin–orbit": 0.03}}, "the_ion's_relaxation_from_the_neutral's_structure_in_ωB97M-V_eV": -1.19, "the_extra_electron's_orbital_in_the_relaxed_anion_in_ωB97M-V": {"percent_on": {"Ta 5d": 60, "Ta 6s": 38}, "rms_radius_Å": 1.7, "without_that_electron_it_is_a": "doublet"}}, "breaking": {"a_threshold_is": "The least energy that an electron has to bring, for two parts at rest in their lowest forms. An ion can appear later than that, since no barrier or rate of breaking is calculated, and attachment happens only at the molecule's resonances, which aren't calculated either. A negative threshold means that the step gives out energy. To break a bond into neutrals or an ion pair, an electron usually has to excite the molecule first, which can take several eV more than the energy given. Only the breaks that are listed were calculated, and another, such as one within a ligand or the loss of H2 or HX, may need less.", "breaks": [{"parts": [{"species": "TaF2(NH2)", "name": "amidodifluorotantalum", "spins": {"TaF2(NH2)": "singlet", "TaF2(NH2)⁺": "doublet", "TaF2(NH2)⁻": "doublet"}, "in_ωB97M-V_eV": {"adiabatic ionisation energy": 7.2, "adiabatic electron affinity": 0.52}}, {"species": "F", "name": "fluorine atom", "spins": {"F": "doublet", "F⁺": "triplet", "F⁻": "singlet"}, "in_ωB97M-V_eV": {"adiabatic ionisation energy": 17.43, "adiabatic electron affinity": 3.34}}], "thresholds": [{"bond dissociation energy at 0 K": "TaF3(NH2) → TaF2(NH2) + F", "eV": {"ωB97M-V": 5.73, "PBE0-D3(BJ)": 5.79, "r²SCAN-D4": 6.03, "B2GP-PLYP-D3(BJ)": 5.75, "CCSD(T)": 5.67}, "agreement": "They agree on its sign, and span 0.36 eV (6% of ωB97M-V's).", "of_which_eV": {"zero-point": -0.06, "spin–orbit": -0.02}}, {"dissociative ionisation": "e⁻ + TaF3(NH2) → TaF2(NH2)⁺ + F + 2 e⁻", "eV": {"ωB97M-V": 12.93, "PBE0-D3(BJ)": 12.8, "r²SCAN-D4": 12.92, "B2GP-PLYP-D3(BJ)": 12.86, "CCSD(T)": 12.87}, "agreement": "They agree on its sign, and span 0.13 eV (1% of ωB97M-V's).", "of_which_eV": {"zero-point": -0.03, "spin–orbit": 0.02}, "dissociation_energy_of_TaF3(NH2)⁺_into_these_in_ωB97M-V_eV": 6.13}, {"dissociative ionisation": "e⁻ + TaF3(NH2) → TaF2(NH2) + F⁺ + 2 e⁻", "eV": {"ωB97M-V": 23.16, "PBE0-D3(BJ)": 23.22, "r²SCAN-D4": 23.55, "B2GP-PLYP-D3(BJ)": 23.12, "CCSD(T)": 23.0}, "agreement": "They agree on its sign, and span 0.55 eV (2% of ωB97M-V's).", "of_which_eV": {"zero-point": -0.06, "spin–orbit": -0.01}, "dissociation_energy_of_TaF3(NH2)⁺_into_these_in_ωB97M-V_eV": 16.36}, {"dissociative attachment": "e⁻ + TaF3(NH2) → TaF2(NH2)⁻ + F", "eV": {"ωB97M-V": 5.21, "PBE0-D3(BJ)": 5.18, "r²SCAN-D4": 5.42, "B2GP-PLYP-D3(BJ)": 5.16, "CCSD(T)": 5.02}, "agreement": "They agree on its sign, and span 0.40 eV (8% of ωB97M-V's).", "of_which_eV": {"zero-point": -0.09, "spin–orbit": 0.02}, "dissociation_energy_of_TaF3(NH2)⁻_into_these_in_ωB97M-V_eV": 6.68}, {"dissociative attachment": "e⁻ + TaF3(NH2) → TaF2(NH2) + F⁻", "eV": {"ωB97M-V": 2.39, "PBE0-D3(BJ)": 2.57, "r²SCAN-D4": 2.74, "B2GP-PLYP-D3(BJ)": 2.4, "CCSD(T)": 2.33}, "agreement": "They agree on its sign, and span 0.41 eV (17% of ωB97M-V's).", "of_which_eV": {"zero-point": -0.06, "spin–orbit": -0.01}, "dissociation_energy_of_TaF3(NH2)⁻_into_these_in_ωB97M-V_eV": 3.87}, {"ion pair": "e⁻ + TaF3(NH2) → TaF2(NH2)⁺ + F⁻ + e⁻", "eV": {"ωB97M-V": 9.59, "PBE0-D3(BJ)": 9.58, "r²SCAN-D4": 9.63, "B2GP-PLYP-D3(BJ)": 9.5, "CCSD(T)": 9.52}, "agreement": "They agree on its sign, and span 0.13 eV (1% of ωB97M-V's).", "of_which_eV": {"zero-point": -0.03, "spin–orbit": 0.02}}]}, {"parts": [{"species": "TaF3", "name": "tantalum trifluoride", "spins": {"TaF3": "singlet", "TaF3⁺": "doublet", "TaF3⁻": "doublet"}, "in_ωB97M-V_eV": {"adiabatic ionisation energy": 8.29, "adiabatic electron affinity": 0.69}}, {"species": "NH2", "name": "amino radical", "spins": {"NH2": "doublet", "NH2⁺": "triplet", "NH2⁻": "singlet"}, "in_ωB97M-V_eV": {"adiabatic ionisation energy": 11.11, "adiabatic electron affinity": 0.67}}], "thresholds": [{"bond dissociation energy at 0 K": "TaF3(NH2) → TaF3 + NH2", "eV": {"ωB97M-V": 3.66, "PBE0-D3(BJ)": 3.79, "r²SCAN-D4": 3.84, "B2GP-PLYP-D3(BJ)": 3.71, "CCSD(T)": 3.6}, "agreement": "They agree on its sign, and span 0.24 eV (7% of ωB97M-V's).", "of_which_eV": {"zero-point": -0.16, "spin–orbit": -0.03}}, {"dissociative ionisation": "e⁻ + TaF3(NH2) → TaF3⁺ + NH2 + 2 e⁻", "eV": {"ωB97M-V": 11.95, "PBE0-D3(BJ)": 11.89, "r²SCAN-D4": 11.82, "B2GP-PLYP-D3(BJ)": 11.91, "CCSD(T)": 11.87}, "agreement": "They agree on its sign, and span 0.13 eV (1% of ωB97M-V's).", "of_which_eV": {"zero-point": -0.15, "spin–orbit": 0.02}, "dissociation_energy_of_TaF3(NH2)⁺_into_these_in_ωB97M-V_eV": 5.15}, {"dissociative ionisation": "e⁻ + TaF3(NH2) → TaF3 + NH2⁺ + 2 e⁻", "eV": {"ωB97M-V": 14.77, "PBE0-D3(BJ)": 14.89, "r²SCAN-D4": 14.93, "B2GP-PLYP-D3(BJ)": 14.8, "CCSD(T)": 14.73}, "agreement": "They agree on its sign, and span 0.20 eV (1% of ωB97M-V's).", "of_which_eV": {"zero-point": -0.22, "spin–orbit": -0.03}, "dissociation_energy_of_TaF3(NH2)⁺_into_these_in_ωB97M-V_eV": 7.97}, {"dissociative attachment": "e⁻ + TaF3(NH2) → TaF3⁻ + NH2", "eV": {"ωB97M-V": 2.97, "PBE0-D3(BJ)": 3.05, "r²SCAN-D4": 3.08, "B2GP-PLYP-D3(BJ)": 2.98, "CCSD(T)": 2.84}, "agreement": "They agree on its sign, and span 0.24 eV (8% of ωB97M-V's).", "of_which_eV": {"zero-point": -0.19, "spin–orbit": 0.01}, "dissociation_energy_of_TaF3(NH2)⁻_into_these_in_ωB97M-V_eV": 4.44}, {"dissociative attachment": "e⁻ + TaF3(NH2) → TaF3 + NH2⁻", "eV": {"ωB97M-V": 2.99, "PBE0-D3(BJ)": 3.25, "r²SCAN-D4": 3.31, "B2GP-PLYP-D3(BJ)": 3.07, "CCSD(T)": 2.88}, "agreement": "They agree on its sign, and span 0.43 eV (14% of ωB97M-V's).", "of_which_eV": {"zero-point": -0.17, "spin–orbit": -0.03}, "dissociation_energy_of_TaF3(NH2)⁻_into_these_in_ωB97M-V_eV": 4.46}, {"ion pair": "e⁻ + TaF3(NH2) → TaF3⁺ + NH2⁻ + e⁻", "eV": {"ωB97M-V": 11.28, "PBE0-D3(BJ)": 11.35, "r²SCAN-D4": 11.28, "B2GP-PLYP-D3(BJ)": 11.26, "CCSD(T)": 11.15}, "agreement": "They agree on its sign, and span 0.20 eV (2% of ωB97M-V's).", "of_which_eV": {"zero-point": -0.16, "spin–orbit": 0.02}}]}], "notes": ["In ωB97M-V the lowest dissociative ionisation here is e⁻ + TaF3(NH2) → TaF3⁺ + NH2 + 2 e⁻, at 11.95 eV. It's the lowest in the other methods too.", "In ωB97M-V the lowest dissociative attachment here is e⁻ + TaF3(NH2) → TaF2(NH2) + F⁻, at 2.39 eV. It's the lowest in the other methods too."]}, "structures": [{"species": "TaF3(NH2)", "spin": "doublet", "⟨S²⟩_in_ωB97M-V": 0.75, "in_ωB97X-D3(BJ)": {"parts": [{"part": "Ta", "count": 1, "Hirshfeld_charge_e": 0.82, "Hirshfeld_spin": 0.85}, {"part": "F", "count": 3, "distances_Å": {"Ta–F": 1.889}, "Hirshfeld_charge_e": -0.25, "Hirshfeld_spin": 0.03}, {"part": "NH2", "count": 1, "distances_Å": {"Ta–N": 1.961}, "Hirshfeld_charge_e": -0.09, "Hirshfeld_spin": 0.05}], "angles_degrees": {"F–Ta–F": [99, 134], "F–Ta–N": [101, 128]}, "zero_point_energy_eV": 0.84, "harmonic_wavenumbers_cm⁻¹": "110 143 148 177 185 267 500 575 647 649 672 711 1570 3532 3662", "atoms_Å": "Ta 0.000 0.000 0.000; F -0.488 -1.125 -1.437; F -0.244 1.669 -0.837; F -0.771 0.396 1.679; N 1.679 -0.842 0.565; H 2.620 -0.492 0.471; H 1.694 -1.749 1.022"}}, {"species": "TaF3(NH2)⁺", "spin": "singlet", "spins_relaxed": ["singlet", "triplet"], "starts_relaxed": {"by the learned potential": 28, "by DFT": 9}, "in_ωB97X-D3(BJ)": {"parts": [{"part": "Ta", "count": 1, "Hirshfeld_charge_e": 1.25}, {"part": "F", "count": 3, "distances_Å": {"Ta–F": 1.816}, "Hirshfeld_charge_e": -0.12}, {"part": "NH2", "count": 1, "distances_Å": {"Ta–N": 1.898}, "Hirshfeld_charge_e": 0.13}], "angles_degrees": {"F–Ta–F": [108, 109, 116], "F–Ta–N": [107, 108]}, "zero_point_energy_eV": 0.869, "harmonic_wavenumbers_cm⁻¹": "36 177 181 192 216 247 597 636 760 772 778 799 1542 3499 3581", "atoms_Å": "Ta 0.000 0.000 0.000; F -0.802 -1.296 -0.988; F 0.238 1.606 -0.817; F -0.961 0.273 1.526; N 1.718 -0.643 0.488; H 2.508 -0.054 0.743; H 1.976 -1.627 0.548"}}, {"species": "TaF3(NH2)⁻", "spin": "singlet", "spins_relaxed": ["singlet", "triplet"], "starts_relaxed": {"by the learned potential": 48, "by DFT": 10}, "in_ωB97X-D3(BJ)": {"parts": [{"part": "Ta", "count": 1, "Hirshfeld_charge_e": 0.18}, {"part": "F", "count": 2, "distances_Å": {"Ta–F": 1.921}, "Hirshfeld_charge_e": -0.3}, {"part": "F", "count": 1, "distances_Å": {"Ta–F": 1.942}, "Hirshfeld_charge_e": -0.33}, {"part": "NH2", "count": 1, "distances_Å": {"Ta–N": 2.028}, "Hirshfeld_charge_e": -0.25}], "angles_degrees": {"F–Ta–F": [92, 93, 175], "F–Ta–N": [87, 88, 180]}, "zero_point_energy_eV": 0.831, "harmonic_wavenumbers_cm⁻¹": "94 125 156 182 243 445 447 541 558 580 582 637 1542 3590 3687", "atoms_Å": "Ta 0.000 0.000 0.000; F 0.547 -0.530 -1.763; F -1.621 0.835 -0.666; F -0.411 0.456 1.820; N 1.696 -0.873 0.689; H 2.384 -1.327 0.106; H 1.970 -0.918 1.659"}}], "run_times": ["ωB97X-D3(BJ) relaxations of a neutral species, with its vibrations, and its single points in four functionals and with spin–orbit coupling, and its ions at that structure, its Hartree–Fock orbitals and its dipole in small fields, in PySCF (7 atoms): 482 s on 8 vCPUs (AMD EPYC).", "CCSD(T) in a quadruple-zeta basis, in PySCF, 17 runs (4 to 7 atoms): 83 to 1,158 s each on 16 vCPUs (AMD EPYC, Intel Xeon).", "search over the ions' shapes, conformers and spins, with the learned potential OrbMol-v2, 4 runs (3 to 7 atoms): 16 to 48 s each on 4 vCPUs (AMD EPYC).", "ωB97X-D3(BJ) relaxations of a cation, with its vibrations, and its single points in four functionals and with spin–orbit coupling, in PySCF (7 atoms): 384 s on 8 vCPUs (AMD EPYC).", "ωB97X-D3(BJ) relaxations of an anion, with its vibrations, and its single points in four functionals and with spin–orbit coupling, in PySCF (7 atoms): 629 s on 8 vCPUs (AMD EPYC).", "search over shapes, conformers and spins, with the learned potential OrbMol-v2 (6 atoms): 20 s on 4 vCPUs (AMD EPYC).", "ωB97X-D3(BJ) relaxations of a neutral species, with its vibrations, and its single points in four functionals and with spin–orbit coupling, and its ions at that structure, its Hartree–Fock orbitals and its dipole in small fields, in PySCF, 4 runs (1 to 6 atoms): 14 to 980 s each on 4 vCPUs (AMD EPYC).", "ωB97X-D3(BJ) relaxations of a cation, with its vibrations, and its single points in four functionals and with spin–orbit coupling, in PySCF, 4 runs (1 to 6 atoms): 10 to 506 s each on 4 vCPUs (AMD EPYC).", "ωB97X-D3(BJ) relaxations of an anion, with its vibrations, and its single points in four functionals and with spin–orbit coupling, in PySCF, 4 runs (1 to 6 atoms): 13 to 1,131 s each on 4 vCPUs (AMD EPYC, Intel Xeon).", "CCSD(T) in a quadruple-zeta basis, in PySCF, 6 runs (1 to 3 atoms): 7 to 10 s each on 4 vCPUs (AMD EPYC)."]}